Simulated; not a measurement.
{"formula": "FeCoRh2", "space_group": "P4/mmm", "property": "electric field gradients and quadrupole couplings", "method": {"name": "r²SCAN", "program": "dft", "known_error": "In our tests on 74 crystals, none a known magnet or with a U, 83 quadrupole couplings lay typically 10% from the measured ones, but small ones can be far off, and in four salts with nearly degenerate d orbitals Fe's Mössbauer splittings were mostly 1.6 to 3 times too large."}, "notes": ["The gradients are for atoms at rest. Vzz is the tensor's principal value of largest size. A coupling is the size of eQVzz/h, for the isotope's tabulated quadrupole moment Q (Stone, IAEA, INDC(NDS)-0833, 2021).", "The gradients are those of the magnetic state, whose order, uneven filling of the orbitals or slight distortion can give a site a gradient or an asymmetry that the structure's symmetry forbids. Where it makes a site's atoms differ, the largest is given. An NQR line leaves out the hyperfine field of that order, which would split it.", "The remaining notes are on the crystal's structure and ground state.", "r²SCAN puts the magnetic metals Cr, Fe and Co too low in energy beside many of their compounds, so one that has been made can seem unstable, most of all where that element is among its competing phases.", "r²SCAN can give a metal moments that are too large, or that the real one lacks, and can choose the wrong order."], "caution": "Some of these results are doubtful; see the notes after them.", "structure": {"cell": {"a": 4.203, "c": 2.984}, "sites": [["Fe", "1a", 0, 0, 0], ["Co", "1c", 0.5, 0.5, 0], ["Rh", "2e", 0, 0.5, 0.5]], "relaxed_in": "r²SCAN", "starting_structure": "a calculated one from the Open Quantum Materials Database"}, "values": {"sites": {"Fe": {"Vzz_1e21_V_per_m2": -1.93, "asymmetry": 0.0}, "Co": {"Vzz_1e21_V_per_m2": -0.26, "asymmetry": 0.0, "Vzz_axis": "along c", "isotope": "59Co", "quadrupole_coupling_size_MHz": 2.69, "highest_NQR_line_MHz": 0.575}, "Rh": {"Vzz_1e21_V_per_m2": -0.95, "asymmetry": 0.75}}}, "ground_state": {"method": "r²SCAN", "program": "dft", "energy_above_hull_meV_per_atom": 14, "magnetic_order": "ferromagnetic"}, "notes_on_the_results": {"notes": ["By Löwdin's projections, Co's d orbitals hold 7.52 electrons, and dxy + dx²−y² − (dxz + dyz)/2 − dz² is −0.01, with z along the axis of Vzz. These counts move charge from anions to cations, so they compare only between sites with like neighbours, and to about 0.03 electron. A positive imbalance makes Vzz more positive, but uneven p orbitals, which aren't counted, often outweigh it.", "At Fe and Rh, a coarser mesh of k-points may change the gradient by up to a quarter, or by 0.04 × 10²¹ V/m² where it is small.", "The remaining notes are on the crystal's structure and ground state.", "The crystal's relaxation moved far from the starting structure.", "The ground state leaves out spin–orbit coupling, which is strong on Rh, and can change or remove the moments, and with them the order and any gap."]}, "run_times": {"this_property": ["r²SCAN single point with electric field gradients, 2 runs (4 atoms, spin-polarised): 32 s (7,200 k-points) and 60 s (18,772 k-points) on 16 vCPUs (AMD EPYC).", "r²SCAN single point (4 atoms, 3,872 k-points, spin-polarised): 71 s on 4 vCPUs (AMD EPYC).", "Together these used 29 vCPU-minutes."]}}